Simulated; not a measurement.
{"material": "amorphous SiO₂/largely crystalline HfO₂ with an oxide layer of Ca, at 3.6×10¹⁴ cations/cm²", "family": "thinner and thicker dipole layers between amorphous silica and largely crystalline hafnia", "design": {"dopant": "Ca", "codopant": null, "share": 50, "cations": 4}, "added_cations_1e14_per_cm2": {"Ca": 3.63}, "method": "Learned potentials made this structure. NEP89 quenched the two films, and PET-MAD relaxed them, and then, with every mass set to 25 u, melted the middle of the stack at 5000 K, held it at 3200 K for 4.5 ps, cooled it to 1400 K in 9 ps and then to 100 K, and relaxed it. r²SCAN at 500 eV (PAW, Γ point, dipole correction) then relaxed it for up to 12 steps, towards 0.12 eV/Å. Atoms tagged 0 stayed where the potentials put them, and those tagged 2 moved as one body. The undoped stacks' and crystalline oxides' values were calculated beforehand in the DFT code, with the same PAW files. A threshold shift is the vacuum step of a blank, which is the same stack with a layer of HfO₂, less this stack's. The blank's layer has as many cations as this one. What HSE06 adds to the blank is taken from a blank with eight. No cell was tested for whether bonds still join the silica to the hafnia.", "check_against_measurements": "At this dose the method failed its check. With La, Al and Y, mean shifts from the blank were 0.165 V off, where predicting no shift gives 0.166, though the three came out in the measured order. From the stack with no layer, which wasn't the check's zero, they were 0.05 V off. The measured values were interpolated or scaled from other doses, and the other elements and quantities are unchecked at this one. No measured shift was compared for Ca.", "limits": "There is no silicon channel, gate metal or fixed charge, and the layer was put at the interface by hand. The potentials have no explicit long-range electrostatics. PET-MAD's energies favour large dipoles more than r²SCAN's do, so it probably exaggerates differences between layers. The slab's free faces can set its gap. The melt's height is fixed by an assumed volume for each oxide, which the added thickness mostly repeats.", "note": "This is one small glass. Its step scatters from glass to glass by 0.6 to 1.2 V, depending on the layer, so only the mean of many is a prediction. A state's shares are as the DFT code divides it among the atoms, and another division would give other shares.", "zero_of_the_shifts": "The blank only adds HfO₂ to HfO₂, which should shift nothing, yet its vacuum step lies 0.21 ± 0.05 V from that of the stack with no layer, for an unknown cause. So the zero of these shifts is unsure by about that much, and those from the blank were mostly more negative than the measured ones.", "threshold_shift_of_all_cells_V": {"mean": -0.455, "standard_error": 0.08, "cells": 128, "mean_from_the_stack_with_no_layer": -0.241}, "r2SCAN": {"vacuum_step_hafnia_less_silica_eV": -1.429, "slab_gap_eV": 3.232, "highest_filled_state_shares": {"Si": 0.04, "O": 0.94, "Hf": 0.0, "Ca": 0.02}, "lowest_empty_state_shares": {"Si": 0.01, "O": 0.4, "Hf": 0.57, "Ca": 0.03}, "threshold_shift_V": -0.263, "largest_force_left_eV_per_angstrom": 1.87, "dopants": {"Ca": {"effective_coordination_number": 4.37, "oxygen_bond_angstrom": 2.323, "share_of_its_oxygens_on_Si": 0.86, "share_of_its_oxygens_on_Hf": 0.5}}, "Si_O_Si_bridges": 40, "oxygens_on_one_Si": 17, "O_O_bonds": 0}, "structure_from_the_learned_potentials": {"cell_angstrom": [10.5, 10.5, 28.0], "elements": "Si Si O O O Si O Si Si O O Si O O Si O O O O O O Si O O Si Si Si Si O O O Si O O O O Si O Si O O O O O Si O O O Si O O Si O Si O O Si O O O Si O Si O O O O O Si O Si O Hf O Hf O O O O O O O O O Hf Hf Hf Hf O O O O O O O Hf Hf Hf O O O O O Hf Hf O O O O Hf O Hf O O O Hf O Hf Hf O Hf O O Hf O O O O Hf Hf Hf O Hf O O O O O Hf O Hf O O O Ca Ca Ca O O O O Ca", "tags": "11010011101110000100101101000010011000100000001101111100010111110011101111111111112121212122211211222122222122221212212212121221212111212111122211111111", "positions_angstrom": [[10.433, 3.996, 16.346], [5.77, 7.56, 9.758], [6.332, 1.3, 5.443], [3.216, 5.114, 12.575], [5.314, 8.679, 8.651], [4.929, 1.329, 6.297], [3.992, 9.47, 12.436], [7.673, 3.748, 10.768], [0.886, 0.292, 12.054], [9.841, 3.925, 7.171], [6.759, 2.407, 10.706], [1.64, 0.528, 15.092], [1.212, 3.649, 11.753], [1.359, 10.039, 5.69], [8.41, 9.022, 7.638], [3.289, 8.158, 5.87], [5.456, 6.79, 6.667], [6.8, 4.809, 11.605], [3.045, 9.826, 7.883], [9.927, 9.384, 7.209], [4.373, 6.999, 10.422], [8.284, 3.799, 7.632], [4.238, 1.659, 12.38], [1.075, 0.799, 13.583], [10.483, 0.13, 6.335], [0.567, 7.79, 11.339], [7.74, 1.018, 6.218], [6.879, 6.454, 7.361], [4.402, 2.863, 6.377], [0.426, 1.409, 7.205], [10.405, 1.308, 11.268], [3.821, 6.833, 6.65], [3.861, 0.31, 5.607], [8.482, 1.266, 13.895], [9.76, 5.216, 17.343], [8.003, 7.577, 7.033], [0.567, 2.962, 7.597], [3.082, 6.84, 8.128], [0.075, 2.872, 10.801], [7.867, 2.301, 7.204], [8.279, 9.181, 9.23], [9.19, 0.723, 5.464], [6.716, 6.516, 8.98], [3.444, 5.372, 6.023], [4.472, 10.071, 8.656], [1.948, 3.514, 7.022], [8.915, 9.185, 14.584], [4.469, 0.242, 10.125], [2.856, 9.693, 6.253], [9.404, 3.216, 15.37], [9.207, 3.553, 11.332], [2.861, 6.782, 9.683], [6.713, 8.066, 10.992], [8.141, 2.138, 15.459], [8.104, 3.951, 9.224], [0.556, 2.949, 9.215], [3.469, 4.04, 6.973], [0.588, 9.206, 12.135], [7.447, 10.14, 7.0], [0.715, 8.006, 16.879], [8.124, 10.193, 13.628], [2.222, 0.498, 11.183], [1.869, 5.173, 11.724], [1.765, 7.9, 10.204], [3.98, 4.497, 8.478], [5.157, 0.792, 7.831], [2.201, 5.401, 10.158], [8.312, 9.812, 12.007], [3.758, 0.327, 11.615], [7.414, 4.981, 6.936], [8.238, 8.717, 10.804], [9.499, 7.686, 10.884], [7.839, 6.351, 18.262], [2.654, 9.712, 15.027], [7.709, 1.204, 18.382], [2.113, 5.106, 18.19], [6.193, 10.355, 18.388], [6.634, 5.595, 16.684], [0.588, 0.143, 16.272], [2.526, 2.273, 18.828], [6.756, 2.839, 14.799], [8.285, 0.647, 16.322], [2.469, 9.257, 22.548], [4.492, 4.326, 17.939], [2.467, 2.573, 21.022], [4.523, 0.9, 18.46], [5.966, 7.822, 21.028], [9.408, 9.361, 16.571], [4.217, 6.418, 20.542], [4.523, 2.012, 16.858], [9.468, 9.253, 22.553], [7.716, 8.94, 20.735], [2.466, 1.196, 22.495], [0.658, 2.848, 17.273], [3.881, 7.034, 16.796], [4.219, 10.407, 22.12], [5.848, 7.556, 16.429], [0.682, 6.521, 18.313], [2.467, 6.447, 22.498], [0.717, 8.94, 20.732], [0.72, 6.419, 20.541], [6.468, 10.255, 13.812], [0.717, 3.69, 20.73], [5.967, 2.573, 21.023], [7.718, 10.406, 22.121], [2.465, 4.005, 22.549], [7.716, 6.42, 20.542], [9.472, 2.246, 18.999], [4.216, 1.169, 20.539], [7.718, 5.156, 22.121], [0.72, 1.168, 20.537], [9.467, 2.572, 21.022], [9.441, 7.367, 18.933], [5.968, 4.001, 22.552], [7.834, 7.942, 16.951], [4.217, 5.157, 22.123], [7.718, 1.168, 20.538], [5.754, 3.642, 16.439], [0.718, 5.156, 22.12], [9.468, 6.443, 22.495], [0.621, 1.205, 18.417], [4.218, 3.691, 20.734], [2.436, 7.616, 18.864], [9.467, 7.822, 21.026], [2.703, 10.289, 18.138], [4.22, 8.943, 20.731], [9.467, 1.192, 22.491], [6.007, 2.326, 19.014], [2.468, 7.823, 21.025], [4.738, 9.441, 14.293], [0.718, 10.407, 22.118], [5.931, 7.104, 18.676], [3.927, 6.048, 18.544], [1.299, 4.484, 15.624], [5.967, 9.251, 22.556], [4.791, 9.318, 16.333], [9.468, 4.003, 22.55], [9.557, 10.274, 18.361], [2.75, 3.413, 16.951], [7.557, 2.757, 17.029], [2.67, 8.762, 16.967], [5.968, 1.191, 22.49], [7.718, 3.691, 20.732], [5.964, 6.442, 22.497], [5.272, 6.055, 12.613], [4.858, 2.793, 9.633], [6.44, 1.976, 12.835], [5.473, 7.613, 14.413], [4.107, 4.056, 15.357], [2.381, 1.867, 15.492], [0.89, 6.422, 12.168], [2.763, 3.225, 13.759]]}, "structure_after_r2SCAN": {"cell_angstrom": [10.5, 10.5, 28.0], "elements": "Si Si O O O Si O Si Si O O Si O O Si O O O O O O Si O O Si Si Si Si O O O Si O O O O Si O Si O O O O O Si O O O Si O O Si O Si O O Si O O O Si O Si O O O O O Si O Si O Hf O Hf O O O O O O O O O Hf Hf Hf Hf O O O O O O O Hf Hf Hf O O O O O Hf Hf O O O O Hf O Hf O O O Hf O Hf Hf O Hf O O Hf O O O O Hf Hf Hf O Hf O O O O O Hf O Hf O O O Ca Ca Ca O O O O Ca", "tags": "11010011101110000100101101000010011000100000001101111100010111110011101111111111112121212122211211222122222122221212212212121221212111212111122211111111", "positions_angstrom": [[10.821, 3.268, 16.2], [5.728, 7.532, 9.746], [6.332, 1.3, 5.443], [3.197, 5.019, 12.712], [5.314, 8.679, 8.651], [4.929, 1.329, 6.297], [4.536, 10.073, 12.672], [7.738, 3.49, 10.728], [0.93, 0.081, 11.987], [9.841, 3.925, 7.171], [7.025, 2.053, 10.655], [1.975, -0.091, 14.911], [1.255, 3.534, 11.78], [1.359, 10.039, 5.69], [8.41, 9.022, 7.638], [3.289, 8.158, 5.87], [5.456, 6.79, 6.667], [6.574, 4.43, 11.392], [3.045, 9.826, 7.883], [9.927, 9.384, 7.209], [4.358, 6.94, 10.428], [8.284, 3.799, 7.632], [4.242, 2.119, 11.845], [1.203, 0.382, 13.557], [10.483, 0.13, 6.335], [0.5, 7.591, 11.241], [7.74, 1.018, 6.218], [6.879, 6.454, 7.361], [4.402, 2.863, 6.377], [0.426, 1.409, 7.205], [10.533, 1.215, 11.263], [3.821, 6.833, 6.65], [3.861, 0.31, 5.607], [8.85, 0.747, 13.762], [10.114, 4.446, 17.198], [8.003, 7.577, 7.033], [0.567, 2.962, 7.597], [3.082, 6.84, 8.128], [0.131, 2.784, 10.804], [7.867, 2.301, 7.204], [8.279, 9.181, 9.23], [9.19, 0.723, 5.464], [6.716, 6.516, 8.98], [3.444, 5.372, 6.023], [4.472, 10.071, 8.656], [1.948, 3.514, 7.022], [9.299, 8.584, 14.372], [4.557, 0.156, 10.128], [2.856, 9.693, 6.253], [9.767, 2.591, 15.207], [9.256, 3.464, 11.341], [2.883, 6.649, 9.671], [6.688, 7.986, 10.979], [8.497, 1.535, 15.27], [8.104, 3.951, 9.224], [0.556, 2.949, 9.215], [3.469, 4.04, 6.973], [0.503, 9.033, 11.968], [7.447, 10.14, 7.0], [1.015, 7.253, 16.67], [8.424, 9.693, 13.62], [2.325, 0.223, 11.217], [1.898, 5.059, 11.787], [1.699, 7.696, 10.137], [3.98, 4.497, 8.478], [5.157, 0.792, 7.831], [2.331, 5.25, 10.241], [8.341, 9.571, 11.964], [3.877, 0.546, 11.537], [7.414, 4.981, 6.936], [8.226, 8.537, 10.722], [9.44, 7.446, 10.768], [8.239, 5.58, 18.0], [2.878, 9.02, 14.795], [8.134, 0.44, 18.133], [2.56, 4.368, 17.94], [6.676, 9.424, 17.96], [6.934, 5.054, 16.5], [0.993, -0.525, 16.142], [2.959, 1.485, 18.579], [7.126, 2.272, 14.559], [8.741, 0.024, 16.127], [2.864, 8.35, 22.314], [4.951, 3.57, 17.8], [2.862, 1.666, 20.789], [4.941, 0.033, 18.114], [6.361, 6.915, 20.794], [9.826, 8.624, 16.353], [4.612, 5.511, 20.308], [4.964, 1.318, 16.624], [9.863, 8.346, 22.319], [8.111, 8.033, 20.502], [2.861, 0.29, 22.261], [1.071, 2.107, 17.08], [4.328, 6.52, 16.679], [4.614, 9.5, 21.886], [6.248, 7.313, 16.57], [1.067, 5.733, 18.12], [2.862, 5.54, 22.264], [1.112, 8.033, 20.498], [1.115, 5.512, 20.307], [6.84, 9.769, 14.095], [1.112, 2.783, 20.496], [6.362, 1.666, 20.789], [8.113, 9.499, 21.887], [2.86, 3.098, 22.315], [8.11, 5.513, 20.308], [9.851, 1.449, 18.752], [4.611, 0.262, 20.305], [8.113, 4.25, 21.887], [1.115, 0.261, 20.303], [9.862, 1.666, 20.788], [9.838, 6.568, 18.724], [6.364, 3.094, 22.318], [8.296, 7.244, 16.776], [4.612, 4.25, 21.89], [8.114, 0.262, 20.304], [6.139, 3.078, 16.176], [1.113, 4.249, 21.886], [9.863, 5.536, 22.262], [1.037, 0.4, 18.183], [4.613, 2.784, 20.501], [2.775, 6.834, 18.642], [9.862, 6.916, 20.793], [2.907, 9.538, 18.044], [4.615, 8.036, 20.497], [9.862, 0.286, 22.257], [6.378, 1.34, 18.784], [2.863, 6.916, 20.792], [5.013, 9.084, 14.369], [1.113, 9.5, 21.885], [6.339, 6.474, 18.54], [4.352, 5.325, 18.282], [1.649, 3.821, 15.468], [6.362, 8.344, 22.323], [4.897, 8.959, 16.392], [9.863, 3.096, 22.316], [9.933, 9.488, 18.146], [3.181, 2.649, 16.812], [7.875, 2.09, 16.839], [2.911, 8.075, 16.806], [6.363, 0.284, 22.256], [8.113, 2.784, 20.499], [6.36, 5.535, 22.264], [5.362, 5.591, 12.865], [5.001, 3.293, 10.103], [6.623, 1.259, 12.626], [5.716, 7.264, 14.481], [4.453, 3.477, 15.184], [2.842, 1.194, 15.263], [0.849, 6.273, 12.143], [2.831, 2.953, 13.689]]}, "run_times": ["melt and quench of 2 cells with the learned potential PET-MAD, 64 runs (152 atoms): 1,801 to 5,402 s each on 4 vCPUs (AMD EPYC, Intel Xeon).", "r²SCAN relaxation, 128 runs (152 atoms): 85 to 883 s each on 16 vCPUs (AMD EPYC, Intel Xeon).", "HSE06 single point, 4 runs (152 atoms): 352 to 643 s each on 16 vCPUs (AMD EPYC, Intel Xeon)."]}